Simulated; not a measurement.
{"step": "Al(CH3)2Cl* → Al(CH3)Cl* + CH3*", "covered_by": "CH3*, 8 in the cell, or 7.9 a nm²", "face": "RhAl(110)", "about": "Part of a network of reactions for the thermal atomic layer deposition of RhAl on itself. The slab was cut from the crystal at rev-vdW-DF2's lattice (a = 2.990 Å), and is 6.4 Å thick, with its lowest 50% of atoms held and Al and Rh outermost. In rev-vdW-DF2 it had the lowest surface energy of 8 endings of 5 low-index faces that aren't polar, each in its smallest cell, at chemical potentials midway between those of the film's equilibria with its two neighbouring solids. In rev-vdW-DF2's tests of this slab with Cl, CO and an adatom, a finer k-mesh than the energies' moved an energy of adsorption by up to 0.04 eV (2.3%), a wider cell (where the site was the same) by 0.009 eV (0.5%), and more held layers by 0.06 eV (3.7%), where the percentages are of those energies' mean size.", "method": "Plane-wave PAW DFT in our DFT code. rev-vdW-DF2 made the structures and vibrations, from starts that learned potentials proposed, and r²SCAN+rVV10, optB88-vdW and RPBE are single points on those structures. optB88-vdW is close kin to rev-vdW-DF2, so their agreement shows little. RPBE has no dispersion, so it binds large fragments too weakly, to the slab and to each other. A star marks what is adsorbed. Energies are electronic, with no zero-point energy unless they say so. PET-MAD ran with D3 dispersion. The slab is Al32Rh32, with its lowest 32 atoms held, in a cell of 1.01 nm² by 25 Å, with a dipole correction. Its k-mesh is 2×2 shifted for structures and 3×3 for energies, which are extrapolated from a Gaussian smearing of 0.2 eV. Each energy had a search for lower electronic states. rev-vdW-DF2's also tested for a magnet, and the other methods have spin only where it found one. In a bond or a structure the slab's atoms are marked (s) and the layer's (l), and z is from the slab's highest atom under the layer alone. Atoms count as bonded within 1.22 times the sum of their covalent radii plus 0.1 Å, and hollows of different stacking aren't told apart. Wavenumbers are with the slab held still, so by the reduced mass the stretch of a bond to one of its atoms is too low, by up to about half where that atom is much the lighter. The layer is held still too, so the stretch of a heavy atom's bond to one of its light atoms can be several times too low. The layer's copies are spectators, and whatever the equation names is added to them. Every structure has that same count, which stay whole on the slab but are arranged anew, and its energy is taken against the layer alone, as its own search arranged it, which needn't be the lowest way. What is added can squeeze the spectators into the rest of a small cell, which can cost more than on a wide face at this coverage. Only a metal atom that is added, bare or in a complex, may bond to spectators, and not if one of its ligands is their like. Any other bond to one counts as another species, and so as another step. Whether such a layer would form, or last at a process's temperature, isn't tested here. Each reactant and product is at its lowest found, in a cell of its own with the whole layer. But Al(CH3)2Cl* was sought by landing the free molecule, so a lower form may lie behind a barrier. A path may pass through such a form, and the values still count from the given one.", "the_layer_alone_in_rev-vdW-DF2": {"copies_by_their_bonds": {"C to 1 Rh": 8}}, "search": "The learned potential PET-MAD began 36 scans and 80 guesses with the bonds half made, tried tops in 96 further arrangements of the spectators, and refined the lowest. DFT tried 2 of its lowest paths, and a lower one may exist. Moves between sites, of the spectators too, are taken to be faster than the step.", "known_errors": ["Against 15 barriers of small molecules on Ru, Rh, Ir and NiAl, derived from measurements (three are those of functionals that match molecular beams, one of them RPBE), the mean absolute error was 0.41 eV (46% of the mean size) in rev-vdW-DF2, 0.50 (55%) in r²SCAN+rVV10, 0.35 (39%) in optB88-vdW and 0.16 (18%) in RPBE. On average rev-vdW-DF2 put the 7 from the gas 0.56 eV (77%) too low, the 5 splittings on the surface 0.29 eV (31%) too low and the 3 recombinations 0.28 eV (22%) too high. In rev-vdW-DF2, 29 differences between them of over 0.2 eV (0.87 on average) were 58% off, and 86% had the right sign. So rev-vdW-DF2 missed our pass mark (0.2 eV and 25%, with differences under 50% off and 85% right in sign). RPBE met it. Trends between faces are barely tested. No measured case had a halogen, a precursor or a large ligand, or was on Mo or a silicide.", "In all 26 whole reactions that were checked against tabulated enthalpies (of metal halides, carbonyls and RuO₄), all four methods put the way from the gaseous precursor to the film too far uphill, by a mean 1.6 to 1.9 eV a molecule (47% to 57% of the mean size). Their spread doesn't show this error, and how it's shared among the steps is unknown.", "That check is of clean faces. Among spectators only two values were checked, water's binding among O on Ru and CO's barrier to burning among O on Rh (with 0.44 of a layer, against the measured 0.5), and the mean absolute error was 0.18 eV (20% of the mean size) in rev-vdW-DF2, 0.33 (37%) in r²SCAN+rVV10, 0.18 (21%) in optB88-vdW and 0.27 (30%) in RPBE. These are too few for a pass.", "A lower arrangement may exist. A fragment that is no step's reactant has seldom had such a start.", "Of 161 random states and tops on covered faces, a search twice as long from another seed found one lower by over 0.1 eV for 29 (18%), by 1.12 eV at most, and only a higher one for 25. It found one for 1 of the 2 that had none.", "In 14 random cases with no spin in the narrower cells, VASP's r²SCAN+rVV10 gave the saddles' heights over their two ends within 0.008 eV of this program's on average (1.0% of their mean size), and 0.04 eV at worst."], "outcome": "The top is a saddle that was converged on DFT's forces, with a negative curvature along its mode. DFT relaxations from its two sides gave the structures before and after it. Those could stop at 0.05 eV/Å, so either may be a shelf and no true minimum.", "top_above_the_reactants_eV": {"covered": {"rev-vdW-DF2": 2.47, "r²SCAN+rVV10": 2.11, "optB88-vdW": 2.8, "RPBE": 3.78, "range": "1.67 eV, 60% of their mean size (0.69 eV without RPBE)"}, "clean": {"rev-vdW-DF2": 0.0, "r²SCAN+rVV10": 0.02, "optB88-vdW": 0.01, "RPBE": 0.02}}, "top_above_the_free_molecule_eV": {"covered": {"rev-vdW-DF2": 1.88, "r²SCAN+rVV10": 1.38, "optB88-vdW": 2.09, "RPBE": 3.94, "range": "2.56 eV, 110% of their mean size (0.71 eV without RPBE)", "signs": "agree"}, "clean": {"rev-vdW-DF2": -1.62, "r²SCAN+rVV10": -1.84, "optB88-vdW": -1.56, "RPBE": -0.54}}, "rise_of_the_top_from_the_clean_face_eV": {"rev-vdW-DF2": 3.5, "r²SCAN+rVV10": 3.22, "optB88-vdW": 3.64, "RPBE": 4.47, "range": "1.25 eV, 34% of their mean size (0.42 eV without RPBE)", "signs": "agree"}, "rates": {"about": "By transition-state theory, at kT/h over the highest in free energy of the top and the two sides, with no tunnelling, diffusion or count of equivalent paths. Where two fragments meet, a constant is per site, and is to be multiplied by both coverages. The adsorbate's atoms vibrate harmonically on a rigid slab, with imaginary modes and those under 50 cm⁻¹ raised to that, which understates the entropy of what is loosely bound. They leave out the layer's own vibrations and the entropy of its arrangements. The products apart have no energy here, so no rise to them is counted.", "°C": [200, 300, 400], "forward": {"rev-vdW-DF2_zero_point_change_to_the_top_eV": 0.05, "rev-vdW-DF2_prefactor_over_the_top_at_300_°C_per_s": "1.2e+10", "log10_rate_constant_per_s": {"rev-vdW-DF2": [-16.7, -12.1, -8.8], "r²SCAN+rVV10": [-12.8, -8.9, -6.1], "optB88-vdW": [-20.2, -15.0, -11.3], "RPBE": [-30.6, -23.6, -18.6], "range": [17.8, 14.7, 12.5], "range_without_RPBE": [7.4, 6.1, 5.2]}}, "from_the_gas": {"about": "Of an ideal gas that is trapped at every collision, and then either leaves or takes this step, on 15 sites a nm². It assumes a free way to where the path begins, which may be a ready hole in the layer, so the real chance may be orders of magnitude lower.", "collisions_per_site_and_s_at_10_Pa": [8400.0, 7600.0, 7000.0], "log10_chance_per_collision_if_the_way_in_is_free": {"rev-vdW-DF2": [-28.4, -24.7, -22.0], "r²SCAN+rVV10": [-23.1, -20.3, -18.3], "optB88-vdW": [-30.6, -26.5, -23.6], "RPBE": [-50.3, -42.8, -37.4], "range": [27.2, 22.5, 19.1], "range_without_RPBE": [7.5, 6.2, 5.3]}}}, "in_rev-vdW-DF2": {"apart": {"Al(CH3)2Cl*": "it lies clear of the slab", "CH3*": "C to 1 Al and 1 Rh"}, "along_the_path": {"before": {"eV_against_the_top_on_the_structures_mesh": -0.5, "parting_Al1–C6_Å": 2.22, "bonded": "Al to 1 Al and 2 Rh; C to 1 Rh"}, "top": {"eV_against_the_top_on_the_structures_mesh": 0.0, "parting_Al1–C6_Å": 2.92, "bonded": "Al to 1 Rh; C to 1 Rh"}, "after": {"eV_against_the_top_on_the_structures_mesh": -0.03, "parting_Al1–C6_Å": 3.1, "bonded": "Al to 1 Rh; C to 2 Al and 1 Rh"}}, "at_the_top": {"bonds_to_the_slab_Å": {"Al1–Rh(s)": [2.51], "C6–Rh(s)": [2.2]}, "own_bonds_Å": {"Al1–C2": 2.02, "Al1–Cl10": 2.21}, "bader_charge_e": 0.06, "bader_charges_e": {"Al1": 1.93, "C2": -0.67, "C6": -0.35, "Cl10": -0.8}, "work_function_eV": {"the_layer_alone": 4.65, "with_it": 4.77}, "wavenumbers_cm-1": "19i 80 115 148 185 191 235 247 299 329 368 402 406 557 588 660 711 717 1191 1205 1379 1406 1410 1416 2893 2930 2964 2992 3037 3094", "to_the_nearest_spectators_Å": ["H9–H(l) 1.83", "H7–H(l) 1.85", "H7–H(l) 1.98"], "structure_Å": "Al1 0.00 0.00 2.46; C2 -0.09 -1.42 3.89; H3 0.86 -1.36 4.44; H4 -0.29 -2.48 3.68; H5 -0.87 -1.06 4.58; C6 -2.51 -1.37 1.84; H7 -3.45 -1.84 2.17; H8 -2.60 -0.33 2.20; H9 -1.74 -1.85 2.45; Cl10 0.15 1.56 4.02; Rh(s) 0.06 0.43 -0.01; Rh(s) -1.65 -1.91 -0.11; H(l) -1.57 -3.65 2.24; H(l) -5.23 -2.30 2.35; H(l) -4.89 -0.53 2.50"}}, "notes": ["Al(CH3)2Cl* is bound differently on the clean face (Al to 2 Al and 2 Rh; C to 1 Rh; Cl to 1 Al), so the two faces' values are of unlike states.", "In RPBE the reactant lies above the free molecule at this structure, so barriers and rates from that state mean little there."], "run_times": ["a search for a fragment's layers with the learned potential PET-MAD (120 atoms): 3,419 s on 16 vCPUs (AMD EPYC).", "anneals by molecular dynamics, and relaxations with a learned potential, and not DFT (96 atoms): 130 s on one shared H100.", "relaxations with a learned potential, and not DFT (96 atoms): 2 s on one shared H100.", "rev-vdW-DF2 relaxation of a slab in our DFT code, 4 runs (96 atoms): 85 to 98 s each on 16 vCPUs (AMD EPYC).", "rev-vdW-DF2 single point on a slab in our DFT code, with a search for lower electronic states, 4 runs (96 to 106 atoms): 20 to 415 s each on 16 vCPUs (AMD EPYC, Intel Xeon).", "a search for a fragment's poses with the learned potential PET-MAD (74 atoms): 613 s on 16 vCPUs (AMD EPYC).", "a search for a step's saddles with the learned potential PET-MAD, 2 runs (74 to 106 atoms): 648 to 3,723 s each on 16 vCPUs (Intel Xeon).", "a search for a fragment's poses among spectators with the learned potential PET-MAD (106 atoms): 646 s on 16 vCPUs (AMD EPYC).", "rev-vdW-DF2 search for a saddle and its ends in our DFT code, with the learned potential PET-MAD choosing the steps (106 atoms): 889 s on 16 vCPUs (Intel Xeon).", "r²SCAN+rVV10 single point on a slab in our DFT code, with a search for lower electronic states, 2 runs (96 to 106 atoms): 114 to 149 s each on 16 vCPUs (AMD EPYC, Intel Xeon).", "optB88-vdW single point on a slab in our DFT code, with a search for lower electronic states, 2 runs (96 to 106 atoms): 35 to 78 s each on 16 vCPUs (AMD EPYC, Intel Xeon).", "RPBE single point on a slab in our DFT code, with a search for lower electronic states, 2 runs (96 to 106 atoms): 23 to 44 s each on 16 vCPUs (AMD EPYC, Intel Xeon).", "rev-vdW-DF2 force constants of an adsorbate by finite differences in our DFT code, 2 runs (106 atoms): 412 to 420 s each on 16 vCPUs (AMD EPYC)."]}